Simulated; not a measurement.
{"molecule": "RuCl(NH2)", "what": "The cross section and rate for the ionisation of amidochlororuthenium by electrons, with its polarisability, in the gas", "formula": "H2ClNRu", "ligands": {"NH2": "amido"}, "about": "Each species is calculated as one molecule in vacuum, in its lowest form found. Molecules are chosen to fill series, and some have never been made.", "series": ["The ions of MCl(NH2), in the gas", "The ions of Ru(NH2)X, in the gas", "The ions of RuClX, in the gas", "The ions of RuClₙ(NH2), in the gas", "The ions of RuCl₂₋ₙ(NH2)ₙ, in the gas"], "method": {"structure": "The lowest form found of the neutral, a quintet, from starts that the learned potential OrbMol-v2 proposed. It was relaxed in ωB97X-D3(BJ), in PySCF.", "cross_section": "The binary-encounter-Bethe (BEB) model of Kim and Rudd (Phys. Rev. A 50, 3954), a formula with no fitted constant, on the binding and kinetic energies of Hartree–Fock orbitals from PySCF 2.15.1. Those are in def2-TZVP. The level with the largest share (93%) of the orbital that ωB97X-D3(BJ)'s ion lacks is moved to ωB97M-V's vertical ionisation energy, as is any that lies above that, and the others keep Hartree–Fock's energies, which are often too deep. The rates depend strongly on those levels, so they're rougher than the peak. It's the total over all the ions that a collision gives, but leaves out excitation followed by autoionisation. Orbitals of like energies are listed together. Atoms beyond Ne have that basis uncontracted, and SBKJC core potentials, after Huo and Kim (Chem. Phys. Lett. 319, 576). Ionisation from those cores is left out.", "on_G₀W₀'s_levels": "The same sum, on ωB97X-D3(BJ)'s orbitals in that basis, with their binding energies from PySCF's G₀W₀ (density-fitted, by analytic continuation), and with no level moved. Each estimates a band of the photoelectron spectrum, without spin–orbit coupling, though beyond about 20 eV a real band often breaks up into satellites. Levels that DFT puts deeper than 40 eV only keep DFT's energies, and are marked so. A level's make-up is Löwdin's, in the free atoms' orbitals. Each spin has levels of its own, which only roughly stand for the ion's multiplets.", "dipole_and_polarisability": "ωB97M-V without its VV10 term, in PySCF, with all electrons in x2c-TZVPPall and diffuse functions. The polarisability is the electronic part alone, from the dipole in small static fields."}, "checks_against_measurements": ["On 1 measured peak cross section of a transition metal's compound, BEB on Hartree–Fock's levels is off by 0.30 Å² (2.0%), but that is too few to judge. BEB on G₀W₀'s levels is off by 9.7%.", "The rates, and the cross sections away from the peak, aren't checked.", "On 23 measured first photoelectron bands of transition metals' compounds (mostly closed shells), G₀W₀ is off by a mean of 0.25 eV (2.6%) and at most 0.7 eV, which passes the limit of 5% that was set beforehand. Their deeper levels aren't checked.", "On 16 measured polarisabilities (of hydrides, halides, three metallocenes and OsO4), ωB97M-V is off by a mean of 0.31 Å³ (3.6%), which passes the limit of 6% that was set beforehand, as do its trends. It had no case like this one, so this counts as unchecked."], "doubts": ["Some of these results are doubtful; see the notes after them."], "vertical_ionisation_energy_eV": {"ωB97M-V": 8.84, "PBE0-D3(BJ)": 8.7, "r²SCAN-D4": 8.52, "B2GP-PLYP-D3(BJ)": 8.93, "CCSD(T)": 8.8}, "Hartree–Fock_orbitals_[binding_eV,kinetic_eV,electrons]": [[10.2, 36.2, 1], [10.2, 47.7, 1, "moved to the ionisation energy"], [10.9, 41.5, 1], [11.4, 30.1, 1], [11.8, 22.9, 2], [11.8, 26.5, 1], [11.8, 68.5, 1], [12.5, 29.9, 1], [12.7, 34.2, 1], [14.4, 70.7, 1], [15.2, 40.2, 1], [15.4, 61.2, 1], [15.4, 70.3, 1], [16.4, 64.3, 1], [17.1, 34.7, 1], [17.4, 52.0, 1], [18.0, 42.0, 1], [28.1, 16.1, 2], [29.8, 49.5, 2], [57.9, 60.7, 3], [65.4, 59.9, 2], [66.7, 60.6, 1], [86.1, 37.6, 1], [92.6, 37.2, 1], [422.4, 601.9, 2]], "BEB_cross_section_Å²": {"10 eV": 0.0792, "12 eV": 0.443, "15 eV": 1.84, "20 eV": 4.26, "30 eV": 7.48, "50 eV": 10.1, "70 eV": 10.6, "100 eV": 10.4, "200 eV": 8.35, "500 eV": 4.98, "1000 eV": 3.04}, "its_peak": {"eV": 75, "Å²": 10.6}, "BEB_rate_coefficient_for_Maxwellian_electrons_m³_per_s": {"kT = 2 eV": {"value": 3e-16, "with_the_methods'_highest_and_lowest_ionisation_energies": [2.9e-16, 3.2e-16]}, "kT = 3 eV": {"value": 2.4e-15, "with_the_methods'_highest_and_lowest_ionisation_energies": [2.4e-15, 2.5e-15]}, "kT = 5 eV": {"value": 1.5e-14, "with_the_methods'_highest_and_lowest_ionisation_energies": [1.5e-14, 1.6e-14]}, "kT = 10 eV": {"value": 7.7e-14, "with_the_methods'_highest_and_lowest_ionisation_energies": [7.6e-14, 7.8e-14]}}, "on_G₀W₀'s_levels": {"G₀W₀_levels_[binding_eV,kinetic_eV,electrons,make-up]": [[9.0, 55.8, 1, "49% N 2p, 29% Ru 4d"], [9.2, 66.9, 1, "99% Ru 4d"], [9.4, 44.3, 1, "42% Ru 4d, 28% Ru 5s"], [9.8, 35.9, 1, "60% N 2p, 27% Cl 3p"], [10.3, 42.4, 1, "69% Cl 3p, 28% Ru 4d"], [11.0, 23.8, 1, "90% Cl 3p"], [11.1, 29.1, 2, "66% Cl 3p, 23% N 2p"], [11.2, 68.8, 1, "100% Ru 4d"], [11.6, 31.0, 1, "75% Cl 3p"], [12.0, 33.1, 1, "66% Cl 3p, 24% N 2p"], [12.0, 70.0, 1, "100% Ru 4d"], [12.6, 51.3, 1, "64% Ru 4d, 30% Cl 3p"], [13.0, 53.1, 1, "69% Ru 4d"], [14.2, 42.5, 1, "52% N 2p, 21% Ru 4d"], [15.1, 48.1, 1, "41% N 2p, 38% Ru 4d"], [16.5, 35.8, 1, "64% N 2p, 32% H 1s"], [16.9, 37.1, 1, "62% N 2p, 29% H 1s"], [23.8, 16.0, 2, "92% Cl 3s"], [25.9, 50.5, 1, "62% N 2s, 29% H 1s"], [26.6, 51.3, 1, "63% N 2s, 29% H 1s"], [52.6, 60.7, 3, "99% Ru 4p", "DFT's"], [55.9, 60.5, 3, "99% Ru 4p", "DFT's"], [76.4, 37.6, 1, "99% Ru 4s", "DFT's"], [79.2, 37.6, 1, "99% Ru 4s", "DFT's"], [392.0, 601.4, 2, "100% N 1s", "DFT's"]], "BEB_cross_section_Å²": {"10 eV": 0.142, "12 eV": 0.92, "15 eV": 2.83, "20 eV": 5.71, "30 eV": 9.35, "50 eV": 12.1, "70 eV": 12.6, "100 eV": 12.2, "200 eV": 9.72, "500 eV": 5.74, "1000 eV": 3.49}, "its_peak": {"eV": 72, "Å²": 12.6}, "BEB_rate_coefficient_for_Maxwellian_electrons_m³_per_s": {"kT = 2 eV": 4.8e-16, "kT = 3 eV": 3.6e-15, "kT = 5 eV": 2.1e-14, "kT = 10 eV": 9.8e-14}, "agreement": "Its first level, at 9.00 eV, is 2% above ωB97M-V's vertical ionisation energy without its spin–orbit shift. Its peak is 19% above that on Hartree–Fock's levels, and its rate at kT = 3 eV is 50% above theirs."}, "in_ωB97M-V": {"dipole_moment_D": 3.6, "mean_polarisability_Å³": 9.72}, "atoms_in_ωB97X-D3(BJ)_Å": "Ru 0.000 0.000 0.000; Cl 1.819 -0.957 -0.955; N -1.561 0.826 0.811; H -2.414 0.343 1.057; H -1.644 1.804 1.052", "notes_on_the_results": {"doubts": ["In ωB97M-V, RuCl(NH2)⁺ at the neutral's structure is a mixture of spins (⟨S²⟩ is 4.25, against 3.75 for a pure quartet), and no energy is corrected for that."]}, "run_times": ["ωB97X-D3(BJ) relaxations of a neutral species, with its vibrations, and its single points in four functionals and with spin–orbit coupling, and its ions at that structure, its Hartree–Fock orbitals and its dipole in small fields, in PySCF (5 atoms): 805 s on 4 vCPUs (Intel Xeon).", "ωB97X-D3(BJ) single points of a neutral and its cation, with the neutral's Hartree–Fock orbitals and G0W0 levels, in PySCF (5 atoms): 46 s on 4 vCPUs (AMD EPYC)."]}